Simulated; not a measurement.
{"formula": "BaNiPdSb2", "space_group": "I-4m2", "property": "plasma frequency and Fermi velocity", "method": {"name": "r²SCAN", "program": "The DFT code and BoltzTraP2 26.3.1", "known_error": "In our tests on 28 metals, its plasma frequencies missed the measured ones by 13% in the median and were mostly too high, most of all in the magnets Fe and FeSn, at 1.7 and 2.6 times the measured."}, "notes": ["BoltzTraP2 interpolated the bands from 153 irreducible k-points. The sums over the Fermi surface are at 300 K, without spin–orbit coupling. The plasma frequency is Drude's, unscreened. All electrons are taken to have one mean free path λ, which isn't calculated. Correlations that make electrons heavier are left out."], "structure": {"cell": {"a": 4.647, "c": 11.127}, "sites": [["Ba", "2a", 0, 0, 0], ["Ni", "2c", 0, 0.5, 0.25], ["Pd", "2d", 0, 0.5, 0.75], ["Sb", "4e", 0, 0, 0.3591]], "relaxed_in": "r²SCAN", "starting_structure": "a calculated one from the Alexandria database"}, "values": {"plasma_frequency_eV": 4.43, "rms_fermi_velocity_1e5_m_per_s": 6.24, "resistivity_times_mean_free_path_1e-16_ohm_m2": 16.1, "lowest_plasma_frequency_eV": 4.2, "highest_plasma_frequency_eV": 4.85, "resistivity_times_mean_free_path_along_best_axis_1e-16_ohm_m2": 15.0, "resistivity_times_mean_free_path_along_worst_axis_1e-16_ohm_m2": 16.7}, "ground_state": {"method": "r²SCAN", "program": "dft", "energy_above_hull_meV_per_atom": 44, "magnetic_order": "none"}, "notes_on_the_results": {"notes": ["The plasma frequency is 4.20 eV in the ab plane and 4.85 along c, with a root mean square of 4.43. On their own k-mesh, these sums have 0.46 states per eV and atom at the Fermi level.", "The resistivity times λ is 16.7 × 10⁻¹⁶ Ω m² in the ab plane and 15.0 along c, with a harmonic mean of 16.1."]}, "run_times": {"this_property": ["r²SCAN single point with band energies, 3 runs (5 atoms, 400 k-points): from 14 s (bands at 66 k-points) to 35 s (bands at 320 k-points) on 4 vCPUs (AMD EPYC), summing to 69 s.", "BoltzTraP2, band interpolation and Boltzmann transport, 2 runs (5 atoms, 4 bands): 7 s (66 irreducible k-points) and 7 s (153 irreducible k-points) on 4 vCPUs (AMD EPYC).", "Together these used 5.5 vCPU-minutes."]}}